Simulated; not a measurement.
{"formula": "V3As2O9", "space_group": "P4bm", "property": "orbital make-up of the electronic states", "method": {"name": "r²SCAN+U+rVV10 (U = 1 eV on V), with Löwdin's projections of the states", "program": "our DFT code", "known_error": "In our tests on eleven compounds of Cr to Ni, VASP's U, which acts on other orbitals than our DFT code's, gave the d states 1 to 9 points more of the valence edge, in one made the lowest empty state another band's, and moved the d states' centre up by up to 0.4 eV and the anion's p down by up to 0.6 in the five where those were compared, while another choice of orbitals often changes a share by 10 to 60% of itself."}, "notes": ["Our DFT code projects the states on free atoms' orbitals, made orthogonal by Löwdin's method, and our own script averages over energy, so counts and shares are approximate.", "A shell's centre is the mean energy of the middle 80% of its filled states, over all its element's atoms, and its marks are the means around their 10% and 90% points. Its count includes its share of the bonds, so a formally empty shell has one too.", "What a shell has below the lowest energy that is counted, as in the 2s bands of N, O and F, is left out, so its count can be short.", "Energies are from the valence-band top, and states are counted down to −12 eV, or −17 for As 4s. A shell may have gaps between its marks, so its centre is a mean and needn't be a level. Weight in a distant band can pull a mark far out, and the centre too.", "The U lowers the filled states of the shell that it acts on and raises the empty ones, so these figures depend on its size.", "The shares of the highest filled and the lowest empty state are means over any states that are degenerate with them. Those within 0.3 eV can differ, since a flatter band nearby can outweigh that state.", "The rest of the states lies in shells that aren't named, such as most elements' outer s, or in no orbital, as between the atoms. Most metals' empty p shells aren't projected on, so their neighbours' counts and shares take in part of that weight.", "The remaining notes are on the crystal's structure and ground state.", "r²SCAN+U+rVV10 can choose the wrong magnetic order, or give one to a crystal that really has none.", "A U can give moments to a compound with one d electron that really has none, as it does the metal SrVO₃, and VO₂, whose ions really pair."], "caution": "The crystal's structure or ground state is in some doubt; see the notes after the results.", "structure": {"cell": {"a": 9.048, "c": 4.178}, "sites": [["V", "2a", 0, 0, 0], ["V", "4c", 0.1136, 0.6136, 0.061], ["As", "4c", 0.298, 0.798, 0.6941], ["O", "2a", 0, 0, 0.3847], ["O", "4c", 0.1182, 0.6182, 0.4488], ["O", "4c", 0.4031, 0.9031, 0.9775], ["O", "8d", 0.1245, 0.8207, 0.9101]], "relaxed_in": "r²SCAN+U+rVV10 (U = 1 eV on V)", "starting_structure": "a calculated one from the Materials Project"}, "values": {"filled_shells": {"V 3d": {"electrons_per_atom": 3.0, "centre_eV": -3.21, "lower_mark_eV": -6.0, "upper_mark_eV": -0.1}, "As 4s": {"electrons_per_atom": 1.4, "centre_eV": -7.49, "lower_mark_eV": -10.4, "upper_mark_eV": -1.3}, "As 4p": {"electrons_per_atom": 1.6, "centre_eV": -4.73, "lower_mark_eV": -6.7, "upper_mark_eV": -1.3}, "O 2p": {"electrons_per_atom": 4.9, "centre_eV": -3.97, "lower_mark_eV": -6.7, "upper_mark_eV": -1.9}}, "shares_within_0.3_eV_of_the_valence_band_top_percent": {"V 3d": 75, "O 2p": 19, "As 4p": 5, "the rest": 1}, "shares_within_0.3_eV_of_the_conduction_band_bottom_percent": {"V 3d": 71, "O 2p": 22, "As 4p": 3, "the rest": 4}, "shares_of_the_highest_filled_state_percent": {"V 3d": 71, "O 2p": 24, "As 4p": 3, "As 4s": 1, "the rest": 1}, "shares_of_the_lowest_empty_state_percent": {"V 3d": 73, "O 2p": 22, "As 4p": 1, "the rest": 4}}, "ground_state": {"method": "r²SCAN+U+rVV10", "program": "our DFT code", "energy_above_hull_meV_per_atom": 28, "magnetic_order": "antiferromagnetic", "kind_of_order_is_decided_in_this_method": false}, "notes_on_the_results": {"notes": ["The remaining notes are on the crystal's structure and ground state.", "The crystal lies 28 meV per atom above another structure of this formula, one from the Materials Project in space group Cm.", "The magnetic order is undecided, since the lowest states are too close to rank with confidence.", "The electrons with a U may settle in several states, and this is the lowest that a search found in this cell."]}, "run_times": {"this_property": ["Our DFT code, r²SCAN+U+rVV10 single point with density of states (56 atoms, 54 k-points, 234-point k-mesh for the density of states, spin-polarised): 9.4 min on 16 vCPUs (AMD EPYC)."]}}